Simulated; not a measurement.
{"formula": "Sr2CoPdN", "space_group": "P4/mmm", "property": "electric field gradients and quadrupole couplings", "method": {"name": "r²SCAN", "program": "dft", "known_error": "In our tests on 74 crystals, none a known magnet or with a U, 83 quadrupole couplings lay typically 10% from the measured ones, but small ones can be far off, and in four salts with nearly degenerate d orbitals Fe's Mössbauer splittings were mostly 1.6 to 3 times too large."}, "notes": ["The gradients are for atoms at rest. Vzz is the tensor's principal value of largest size. A coupling is the size of eQVzz/h, for the isotope's tabulated quadrupole moment Q (Stone, IAEA, INDC(NDS)-0833, 2021).", "The gradients are those of the magnetic state, whose order, uneven filling of the orbitals or slight distortion can give a site a gradient or an asymmetry that the structure's symmetry forbids. Where it makes a site's atoms differ, the largest is given. An NQR line leaves out the hyperfine field of that order, which would split it.", "The remaining notes are on the crystal's structure and ground state.", "r²SCAN can give a metal moments that are too large, or that the real one lacks, and can choose the wrong order."], "caution": "Some of these results are doubtful; see the notes after them.", "values": {"sites": {"Sr": {"Vzz_1e21_V_per_m2": -10.7, "asymmetry": 0.67, "isotope": "87Sr", "quadrupole_coupling_size_MHz": 78.6, "highest_NQR_line_MHz": 12.6}, "Co": {"Vzz_1e21_V_per_m2": 0.06, "asymmetry": 0.69, "Vzz_axis": "along c (towards a neighbouring N)", "isotope": "59Co", "quadrupole_coupling_size_MHz": 0.621, "highest_NQR_line_MHz": 0.126}, "Pd": {"Vzz_1e21_V_per_m2": null}, "N": {"Vzz_1e21_V_per_m2": -2.3, "asymmetry": 0.01, "isotope": "14N", "quadrupole_coupling_size_MHz": 1.14, "highest_NQR_line_MHz": 0.856}}}, "structure": {"cell": {"a": 5.36, "c": 3.562}, "sites": [["Sr", "2e", 0, 0.5, 0.5], ["Co", "1a", 0, 0, 0], ["Pd", "1c", 0.5, 0.5, 0], ["N", "1b", 0, 0, 0.5]], "relaxed_in": "r²SCAN", "starting_structure": "a calculated one from the Alexandria database"}, "ground_state": {"method": "r²SCAN", "program": "dft", "energy_above_hull_meV_per_atom": 39, "magnetic_order": "antiferromagnetic"}, "notes_on_the_results": {"notes": ["In 10²¹ V/m², Vzz comes out as −4.88 (asymmetry 0.05) at Pd. That isn't given as a value, since it's what is left of large parts that cancel, on which our codes have disagreed.", "At Co, a coarser mesh of k-points changes the gradient by 30%.", "By Löwdin's projections, Co's d orbitals hold 7.65 electrons, and dxy + dx²−y² − (dxz + dyz)/2 − dz² is +0.97, with z along the axis of Vzz. These counts move charge from anions to cations, so they compare only between sites with like neighbours, and to about 0.03 electron. A positive imbalance makes Vzz more positive, but uneven p orbitals, which aren't counted, often outweigh it.", "At Sr and N, a coarser mesh of k-points may change the gradient by up to a quarter, or by 0.04 × 10²¹ V/m² where it is small.", "The remaining notes are on the crystal's structure and ground state.", "The ground state's bands, in r²SCAN, touch or overlap only slightly, and that functional can close a real gap."]}, "run_times": {"this_property": ["r²SCAN single point with electric field gradients, 2 runs (10 atoms, spin-polarised): 29 s (864 k-points) and 51 s (1,944 k-points) on 16 vCPUs (AMD EPYC).", "r²SCAN single point (10 atoms, 504 k-points, spin-polarised): 22 s on 16 vCPUs (AMD EPYC).", "Together these used 27 vCPU-minutes."]}}